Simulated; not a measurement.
{"formula": "CsTlSnCl6", "space_group": "P312", "property": "band gap", "method": {"name": "HSE06, without phonons or spin–orbit coupling, but for the values that name the coupling", "program": "dft", "known_error": "In our tests on 31 oxides and halides of Zn, Cd, Ga, In, Ge, Sn or Sb, HSE06's gap was nearly always narrower than the measured one, by 0.55 eV on average."}, "notes": ["HSE06's band edges were sought on its k-mesh, at points where the ground state's bands lie at or near their edges, and where its own levels pointed to a narrower gap. So a place that symmetry doesn't fix is usually taken from those bands, and is only rough.", "The change that spin–orbit coupling makes to the gap is from HSE06 made self-consistent with it.", "In our tests on five halides of Tl or Pb, HSE06's gap with the coupling was 0.4 to 1.0 eV narrower than the measured one.", "Coordinates of k are in the reciprocal axes of the conventional cell."], "structure": {"cell": {"a": 7.659, "c": 6.476}, "sites": [["Cs", "1a", 0, 0, 0], ["Tl", "1d", "1/3", "2/3", 0.5], ["Sn", "1f", "2/3", "1/3", 0.5], ["Cl", "6l", 0.4095, 0.0691, 0.7195]], "relaxed_in": "r²SCAN+rVV10", "starting_structure": "a calculated one from the Alexandria database"}, "values": {"band_gap_eV": 3.7, "gap_type": "indirect", "valence_top_at": "near k = (0.33, 0.33, 0.25)", "conduction_bottom_at": "Γ", "least_direct_gap_eV": 3.84, "least_direct_gap_at": "near k = (0.33, 0.33, 0.36)", "band_gap_with_spin_orbit_eV": 3.68, "least_direct_gap_with_spin_orbit_eV": 3.82}, "ground_state": {"method": "r²SCAN+rVV10", "program": "dft", "energy_above_hull_meV_per_atom": 117, "band_gap_eV": 3.02, "band_gap_with_spin_orbit_eV": 3.01, "magnetic_order": "none"}, "run_times": {"this_property": ["HSE06 single point with band energies, 2 runs (9 atoms): 28 s (12 k-points, bands at 2 k-points) and 44 s (3×3×3 k-mesh, bands at 6 k-points) on 16 vCPUs (Intel Xeon).", "HSE06+SOC single point with band energies (9 atoms, 12 k-points, bands at 2 k-points): 1.9 min on 16 vCPUs (Intel Xeon).", "Together these used 50 vCPU-minutes."]}}